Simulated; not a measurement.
{"material": "P-1 HfZrO₄(001) on Fm-3m ZrN(100)", "what": "A dielectric film's permittivity, and the inverse capacitance of its ideal interface, calculated in r²SCAN+rVV10", "check_against_measurements": "The interface capacitance from this method failed its check against measurements, so it is only an ideal, abrupt interface's and shouldn't be taken for a real device's. On six measured capacitors it did worse than guessing, being about 60 m²/F too low for two of amorphous Al₂O₃, for which sapphire stood in, and from 7 too low to 9 too high for the others. The permittivities were far better than guessing, but also missed the bars that were set beforehand: the static one through a few crystals with soft modes, and the electronic one narrowly.", "cell": {"method": "Both lattices are from r²SCAN+rVV10 in VASP, and the electrode is strained to fit the film. This is the pair's smallest fit, whose faces needn't be those that would grow. The learned potential PET-MAD, with D3's dispersion, relaxed 32 placings and chose the endings and how the two lie. r²SCAN+rVV10 in our DFT code then relaxed the stack to 0.01 eV/Å, within any symmetry that it nearly had, and with the electrode's last 3 Å held where that potential left it. The DFT runs have no spin. It wasn't searched for unstable modes, and nothing tests whether the two would react.", "film": {"bulk_lattice_lengths_A": [5.118, 5.194, 5.295], "atoms": 120, "thickness_between_outer_atoms_A": 25.5, "plane_at_the_interface_before_relaxing": "2 O"}, "electrode": {"bulk_lattice_lengths_A": [4.58, 4.58, 4.58], "atoms": 50, "thickness_between_outer_atoms_A": 9.5, "plane_at_the_interface_before_relaxing": "5 Zr and 5 N", "strain_in_the_plane": "+1.4% and −0.1%"}, "shortest_distance_across": "2.11 Å, from the electrode's Zr to the film's O"}, "warnings": ["The film is one ordered cell that stands in for an alloy, and its face is named on that cell's axes."], "with_frozen_ions": {"method": "r²SCAN+rVV10, with electrons and then holes drawn in by a charged sheet over the film. The ions are frozen.", "program": "our DFT code", "no_value": "The gate changed the filling of the film's own levels by more than our limit, which is 2% of the added carriers, with both electrons and holes. That says nothing of a real stack's leakage, since this functional's gaps are too narrow and the levels may belong to the film's cut faces."}, "bulk_crystal": {"method": "The dielectric response of the film's bulk crystal in r²SCAN+rVV10, along the film's normal, at 0 K and in a fixed cell", "program": "our DFT code", "known_error": "Against measurements, the electronic value was 5% too high on average (41 crystals). The static one was a median of 5% off (43), but up to 60% too high where a mode is soft, and over three times too high in rutile.", "pressure_at_this_lattice_GPa": -0.1, "static_permittivity": 15.5, "electronic_permittivity": 4.53}, "structure": {"about": "As relaxed above. The first 120 atoms are the film's.", "cell_in_the_plane_A": [[-5.106, 5.194], [-5.131, -5.194]], "symbols": "O O Zr Hf O O O O Hf Zr O O O O Zr Hf O O O O Hf Zr O O O O Zr Hf O O O O Hf Zr O O O O Zr Hf O O O O Hf Zr O O O O Zr Hf O O O O Hf Zr O O O O Zr Hf O O O O Hf Zr O O O O Zr Hf O O O O Hf Zr O O O O Zr Hf O O O O Hf Zr O O O O Zr Hf O O O O Hf Zr O O O O Zr Hf O O O O Hf Zr O O Zr N Zr N Zr N Zr N Zr N Zr N Zr N Zr N Zr N Zr N Zr N Zr N Zr N Zr N Zr N Zr N Zr N Zr N Zr N Zr N Zr N Zr N Zr N Zr N Zr N", "positions_A": "-6.57 -1.56 42.73; -4.27 1.00 42.39; -7.81 -0.27 41.84; -5.44 -2.80 41.56; -3.91 3.61 41.07; -1.89 1.29 40.67; -6.65 -1.26 40.16; -4.67 1.64 39.64; -2.99 2.78 39.25; -0.75 0.19 38.88; -9.33 -0.98 38.49; -2.33 1.28 37.92; -7.00 -1.40 37.59; -5.14 -4.32 36.96; -8.55 -0.27 36.63; -6.32 -2.85 36.22; -4.62 3.45 35.89; -2.76 1.24 35.25; -7.41 -1.31 34.99; -5.57 -3.52 34.32; -3.84 2.77 34.02; -1.62 0.17 33.60; -5.02 4.26 33.30; -3.20 1.29 32.62; -7.83 -1.40 32.38; -0.89 0.83 31.68; -9.41 -0.27 31.39; -7.19 -2.86 30.97; -5.47 -1.78 30.68; -3.63 1.22 29.99; -8.27 -1.33 29.76; -6.43 -3.53 29.08; -4.70 2.75 28.78; -2.49 0.17 28.36; -5.90 -0.95 28.05; -4.07 1.29 27.37; -8.69 -1.40 27.14; -1.73 0.85 26.47; -5.15 -0.28 26.15; -2.93 2.32 25.73; -6.37 -1.74 25.38; -4.49 1.21 24.76; -4.00 3.84 24.51; -2.15 1.60 23.87; -5.58 -2.47 23.53; -3.37 0.16 23.10; -6.82 -1.12 22.64; -4.94 1.27 22.16; -4.46 3.78 21.91; -2.56 0.93 21.20; -6.01 -0.38 20.76; -3.85 2.35 20.58; -7.49 -1.59 19.83; -5.39 -3.97 19.64; -4.90 3.76 19.27; -2.52 1.42 17.58; -5.81 -3.00 17.77; -4.35 0.16 17.60; -6.47 -0.90 17.36; -4.80 -4.76 17.25; -1.45 -1.56 42.73; -4.29 -4.20 42.39; -2.69 -0.27 41.84; -5.42 2.40 41.56; -3.92 -1.58 41.07; -7.01 1.29 40.67; -1.53 -1.26 40.16; -4.69 -3.55 39.64; -3.01 -2.41 39.25; -5.86 0.19 38.88; -4.22 -0.98 38.49; -7.45 1.28 37.92; -1.88 -1.40 37.59; -5.13 0.87 36.96; -3.43 -0.27 36.63; -6.31 2.34 36.22; -4.63 -1.74 35.89; -7.88 1.24 35.25; -2.29 -1.31 34.99; -5.55 1.67 34.32; -3.85 -2.43 34.02; -6.74 0.17 33.60; -5.03 -0.93 33.30; -8.32 1.29 32.62; -2.71 -1.40 32.38; -6.01 0.83 31.68; -4.29 -0.27 31.39; -7.18 2.33 30.97; -5.46 3.41 30.68; -8.74 1.22 29.99; -3.15 -1.33 29.76; -6.42 1.67 29.08; -4.71 -2.44 28.78; -7.61 0.16 28.36; -5.88 4.25 28.07; -4.07 -3.90 27.38; -3.58 -1.40 27.13; -6.86 0.84 26.47; -5.14 4.91 26.15; -2.94 -2.88 25.74; -6.34 3.43 25.43; -4.49 -3.99 24.77; -4.02 -1.34 24.50; -7.24 1.60 23.89; -5.58 2.75 23.55; -8.41 0.14 23.11; -1.68 -0.98 22.80; -4.89 -3.95 22.18; -4.47 -1.42 21.85; -7.64 0.84 21.28; -0.90 -0.26 20.90; -3.84 -2.92 20.52; -2.17 -1.71 20.18; -5.06 1.07 19.54; -4.83 -1.55 19.18; -7.85 1.28 18.77; -6.63 2.83 18.34; -8.39 -0.54 18.13; -2.94 -1.41 17.34; -5.27 2.03 17.19; -3.42 -1.80 6.20; -1.37 -0.76 6.00; -1.38 -0.76 8.37; -5.46 2.35 8.34; -3.43 -1.80 10.63; -1.38 -0.76 10.64; -1.38 -0.76 12.89; -3.41 -1.81 12.92; -3.34 -1.85 15.19; -1.36 -0.78 15.09; -2.39 1.31 6.20; -5.47 -2.84 6.00; -5.48 -2.84 8.37; -9.56 0.27 8.34; -2.39 1.32 10.63; -5.48 -2.84 10.69; -5.48 -2.83 13.00; -2.40 1.31 12.91; -2.41 1.33 15.20; -5.50 -2.83 15.45; -5.46 2.35 6.20; -3.41 3.39 6.00; -3.41 3.39 8.37; -2.39 1.31 8.34; -5.45 2.34 10.63; -3.41 3.39 10.65; -3.40 3.40 12.93; -5.46 2.36 12.87; -5.44 2.37 15.12; -3.43 3.42 15.27; -9.56 0.27 6.20; -7.51 1.31 6.00; -7.51 1.31 8.37; -6.49 -0.77 8.34; -9.56 0.28 10.62; -7.51 1.31 10.65; -7.51 1.31 12.92; -9.57 0.27 12.89; -9.59 0.26 15.15; -7.51 1.32 15.22; -6.49 -0.76 6.20; -4.44 0.27 6.00; -4.44 0.27 8.37; -3.42 -1.80 8.34; -6.49 -0.77 10.64; -4.44 0.27 10.68; -4.44 0.27 12.99; -6.49 -0.76 12.91; -6.56 -0.74 15.18; -4.41 0.20 15.38"}, "run_times": ["structure search with the learned potential PET-MAD and D3 (170 atoms): 233 s on 16 vCPUs (Intel Xeon).", "r²SCAN+rVV10 relaxation of the stack in our DFT code (170 atoms): 583 s on 32 vCPUs (AMD EPYC).", "r²SCAN+rVV10 gating of the stack with frozen ions in our DFT code, 2 runs (170 atoms): 715 to 756 s each on 32 vCPUs (AMD EPYC).", "r²SCAN+rVV10 dielectric response of the bulk crystal in our DFT code (12 atoms): 99 s on 16 vCPUs (AMD EPYC)."]}